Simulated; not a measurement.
{"formula": "Y5Ge2B8", "space_group": "P4/mbm", "property": "electric field gradients and quadrupole couplings", "method": {"name": "r²SCAN", "program": "dft", "known_error": "In our tests on 74 crystals, 83 quadrupole couplings of various elements lay typically 10% from the measured ones, and within 25% four times in five, though small ones can be far off."}, "notes": ["The gradients are for atoms at rest. Vzz is the tensor's principal value of largest size. A coupling is the size of eQVzz/h, for the isotope's tabulated quadrupole moment Q (Stone, IAEA, INDC(NDS)-0833, 2021). A site's number counts its element's sites in the structure's order."], "caution": "Some of these results are doubtful; see the notes after them.", "structure": {"cell": {"a": 7.255, "c": 8.159}, "sites": [["Y", "2a", 0, 0, 0], ["Y", "8k", 0.1808, 0.6808, 0.2787], ["Ge", "4g", 0.3807, 0.8807, 0], ["B", "4e", 0, 0, 0.3394], ["B", "4h", 0.4086, 0.9086, 0.5], ["B", "8j", 0.0395, 0.1715, 0.5]], "relaxed_in": "r²SCAN", "starting_structure": "a guess, made by putting other elements into another crystal's structure, and relaxing or resizing it with learned potentials"}, "values": {"sites": {"Y1": {"Vzz_1e21_V_per_m2": -4.09, "asymmetry": 0.0}, "Y2": {"Vzz_1e21_V_per_m2": -4.29, "asymmetry": 0.77}, "Ge": {"Vzz_1e21_V_per_m2": -9.92, "asymmetry": 0.67, "isotope": "73Ge", "quadrupole_coupling_size_MHz": 47.0, "highest_NQR_line_MHz": 7.54}, "B1": {"Vzz_1e21_V_per_m2": -0.5, "asymmetry": 0.0, "Vzz_axis": "along c", "isotope": "11B", "quadrupole_coupling_size_MHz": 0.495, "highest_NQR_line_MHz": 0.248}, "B2": {"Vzz_1e21_V_per_m2": 0.62, "asymmetry": 0.77, "Vzz_axis": "along c", "isotope": "11B", "quadrupole_coupling_size_MHz": 0.612, "highest_NQR_line_MHz": 0.335}, "B3": {"Vzz_1e21_V_per_m2": -0.59, "asymmetry": 0.09, "Vzz_axis": "at right angles to c (towards a neighbouring B)", "isotope": "11B", "quadrupole_coupling_size_MHz": 0.581, "highest_NQR_line_MHz": 0.291}}}, "ground_state": {"method": "r²SCAN", "program": "dft", "energy_above_hull_meV_per_atom": 0, "magnetic_order": "none"}, "notes_on_the_results": {"notes": ["By Löwdin's projections, B1's p orbital along the axis of Vzz holds 0.94 electrons, and the two across it 0.79 each on average; B2's p orbital along the axis of Vzz holds 0.87 electrons, and the two across it 0.87 each on average; B3's p orbital along the axis of Vzz holds 0.87 electrons, and the two across it 0.81 each on average. These counts move charge from anions to cations, so they compare only between sites with like neighbours, and to about 0.03 electron. In our tests an imbalance of under 0.2 electron followed the gradient poorly.", "At Y1, Y2 and Ge, a coarser mesh of k-points may change the gradient by up to a quarter, or by 0.04 × 10²¹ V/m² where it is small."]}, "run_times": {"this_property": ["r²SCAN single point with electric field gradients, 2 runs (30 atoms): 11 s (128 k-points) and 12 s (250 k-points) on 16 vCPUs (AMD EPYC).", "r²SCAN single point (30 atoms, 200 k-points): 16 s on 16 vCPUs (AMD EPYC).", "Together these used 10 vCPU-minutes."]}}